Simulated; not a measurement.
{"formula": "TlBiS2", "space_group": "R-3m", "property": "relaxed structure and ground state", "method": {"name": "PBEsol", "program": "dft", "in_general": "The crystal is relaxed with density functional theory in a plane-wave PAW code, using PBEsol, a GGA functional, with spin. DFT starts from a learned potential's guess (PET-MAD or PET-OMat) where that lies near the starting structure, and from the starting structure too where the guess goes far. A few collinear magnetic orders are tried wherever a moment survives, and the relaxation keeps the starting symmetry unless such an order lowers it. All this is at 0 K, for perfectly ordered crystals, without zero-point energy, spin–orbit coupling, a Hubbard U or long-range dispersion forces.", "caveats": ["Spin–orbit coupling, which is left out, may narrow or close this gap. In our tests on 266 insulators with bismuth, pooled over methods from PBE and r²SCAN to hybrids and G₀W₀, it took 0.45 eV off the gap in the median, and up to 1.7."]}, "values": {"volume_Å3_per_atom": 26.17, "density_g_per_cm3": 7.57, "formation_energy_eV_per_atom": -0.426, "band_gap_eV": 0.17, "least_direct_gap_eV": 0.17, "magnetic_order": "none"}, "structure": {"cell": {"a": 4.084, "c": 21.74}, "sites": [["Tl", "3a", 0, 0, 0], ["Bi", "3b", 0, 0, 0.5], ["S", "6c", 0, 0, 0.2386]], "relaxed_in": "PBEsol", "starting_structure": "a measured one from the Crystallography Open Database", "before_relaxation": {"space_group": "R-3m", "cell": {"a": 4.104, "c": 21.872}, "sites": [["Tl", "3a", 0, 0, 0], ["Bi", "3b", 0, 0, 0.5], ["S", "6c", 0, 0, 0.2376]]}}, "measured": ["Measured at 295 K: a = 4.104 Å and c = 21.872 Å (Teske and Bensch, Acta Crystallographica E, 2006; COD 2209681). The relaxed volume is 1.6% smaller. In the measured cell, the relaxed fractional coordinates put every atom within 0.03 Å of its measured place."], "notes_on_the_results": {"notes": ["Relaxed TlBiS₂: space group R-3m, 4 atoms in the primitive cell, 26.17 Å³ per atom, 7.57 g/cm³", "Neighbours: Tl has 6 S at 3.13 Å [TlS₆ octahedron, angles 81 to 99°]. Bi has 6 S at 2.83 Å [BiS₆ octahedron]. S has 3 Bi at 2.83 Å and 3 Tl at 3.13 Å.", "Formation energy: −0.426 eV per atom, from hcp Tl (space group P6_3/mmc), rhombohedral Bi (space group R-3m) and orthorhombic S₈ (space group Fddd).", "Magnetism: no moments survive from a start with parallel spins.", "Band gap (PBEsol): 0.17 eV, direct, at Γ. Spin–orbit coupling, which is left out, may narrow or close this gap. In our tests on 266 insulators with bismuth, pooled over methods from PBE and r²SCAN to hybrids and G₀W₀, it took 0.45 eV off the gap in the median, and up to 1.7."]}, "run_times": {"this_calculation": ["PBEsol single point, 3 runs (4 atoms): from 2 s (108 k-points, light settings) to 3 s (108 k-points, spin-polarised, light settings) on 4 vCPUs (AMD EPYC), summing to 8 s.", "PBEsol relaxation, 2 runs (4 atoms): 4 s (196 k-points, 6 steps) and 5 s (392 k-points, 5 steps) on 4 vCPUs (AMD EPYC).", "PBEsol single point with band energies, 3 runs (4 atoms, 256 k-points): from 3 s (bands at 20 k-points) to 5 s (bands at 150 k-points) on 4 vCPUs (AMD EPYC), summing to 11 s.", "Together these used 1.9 vCPU-minutes."]}}